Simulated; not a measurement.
{"subject": "A step of wet etching: the Ge–Ge bond of GeH(OH)₂–GeH₃, attacked in water by HF, with 3 further water molecules", "context": "The cluster is a free molecule that stands for one site of germanium, with no lattice to hold it. The etchant is met in dilute HF. Clusters and etchants are crossed systematically, so this needn't be a workable etch, and one step's rate isn't a film's etch rate.", "cluster_smiles": "[OH][GeH:1]([OH])[GeH3:2]", "etchant_smiles": "[FH:3]", "numbered_atoms": "1 is the centre, 2 leaves it, and 3 or an atom like it attacks. Protons on N, O, S and halogens are free to move, so the names are of the starting forms.", "total_charge": 0, "method": {"search": "A learned potential (OrbMol-v2), with a correction for the solvent that we fitted to DFT, searched at random for the complexes, intermediates and saddles, with protons passing directly or by way of the other molecules. It kept only paths on which the named etchant breaks the named bond, though a water may bind the centre too, and which leave the cluster's other bonds whole. So an attack by another of the molecules, on another bond or on a capping group may be faster. Most of that search ran on a quicker network that we taught to copy the potential, which then refined the lowest. All structures are closed shells, so no path by way of radicals, or of the solid's own electrons and holes, was searched.", "structures_and_vibrations": "B3LYP-D4 in PySCF, in a C-PCM continuum of water with SMD's radii (but at least 2 Å for metals), then converged the lowest candidates, followed each saddle downhill to both its ends by relaxations in short steps, and gave the vibrations, by differences of its forces. Its basis is def2-SVP on H to F, and def2-TZVP on heavier atoms without the main groups' f functions, with diffuse functions on N, chalcogens and halogens. Every structure, vibration and energy here is from DFT or beyond. ", "energies": "Final energies are single points by PySCF, in the def2-TZVPD basis with density fitting, in SMD's continuum of water at 25 °C, with SMD18's radii for Br and I and at least 2 Å for each metal. Elements past Kr have def2's scalar-relativistic core potentials, and there is no other relativity, no spin–orbit coupling and no counterpoise correction. The second continuum is C-PCM, with 1.2 times the van der Waals radii (1.32 Å for H, and at least 2.4 Å for metals) and no surface tensions. The values in a vacuum are on the same structures. There most ions with two or more negative charges don't bind their last electrons, which only the basis holds in. CCSD(T) is a composite estimate of its basis limit in a vacuum, with ωB97M-V's solvation energy added: Hartree–Fock in quadruple zeta, MP2's correlation extrapolated from triple and quadruple zeta (both by PySCF), and Psi4's DLPNO-CCSD(T) less its local MP2 in triple zeta, with its normal cut-offs, but for a tight one on pairs and looser ones on triples. The bases are jun-cc-pV(n+d)Z for H, B to F and Al to Cl, cc-pwCVnZ for the d block, and aug-cc-pwCVnZ less its highest diffuse shell for the heavier p block, with core potentials from Cu on. The d block's outer cores and the heavier p block's d shells are correlated, and other cores are frozen. On 14 small reactions of ours, the local approximation was 0.014 eV (0.6% of their mean size) from canonical CCSD(T) on average, and at most 0.04 eV (3%), and bound every complex a little too weakly.", "charges_and_bond_orders": "Charges, Wiberg's bond orders (both in intrinsic atomic orbitals) and frontier levels are ωB97M-V's in SMD. Atoms are numbered by their lines in that point's own structure, and angles are in degrees.", "free_energies": "A free energy adds to each method's energy the zero-point and thermal terms of a rigid rotor and harmonic oscillator, with Grimme's free-rotor entropy for soft modes, at 1 mol/L. Each state is the lowest arrangement that was found for it, with no symmetry number or entropy of conformers, so values are for one bond. Changes of conformer and of hydrogen bonds, the moves of protons away from an intermediate's centre or within the reactants' and products' complexes, and a metal's uptake of water are all taken to be fast.", "barriers_and_rates": "The barrier is the largest rise in free energy along the path, from the separate reactants, their complex, or any intermediate that is reached before that rise's top. B3LYP-D4, with estimated thermal terms, judges which minima off the path are so reached. But where such a minimum seemed deep enough to raise the barrier, and its way in lay within about 30 kJ/mol of that top, ωB97M-V at 25 °C settles it for all methods. Every method's barrier is along the path that is lowest by ωB97M-V, which needn't be its own lowest. Rates are Eyring's, with no tunnelling or recrossing. The continuum is that of pure water at 25 °C at every temperature, which is a rough stand-in for a hot or concentrated bath, and its own entropy is counted in the energy. Bringing molecules together costs a gas's entropy here, so a barrier from the separate reactants probably grows too fast with temperature, by roughly 15 kJ/mol in 100 K, and these rates give no reliable activation energy."}, "known_errors": "These calculations missed their check against measurements, in every method. On 31 measured rates of molecules in water, ωB97M-V's barriers are 13 kJ/mol (17%) off on average, which is over a hundredfold in rate. It orders 49 of 53 clearly different pairs of molecules' rates rightly, but its differences are about as far off as the measured ones are large. Against 19 etch rates of Si, Ge and their compounds, each taken as one site's barrier, it's 27 kJ/mol (30%) off, and orders only 16 of 21 clear pairs rightly, so it doesn't predict selectivities. Its 22 activation energies are 30 kJ/mol (51%) too low on average. No molecule tested an oxidation, fluoride's attack on Si, or any bond of Si or Ge but Si–O, and nothing tested HfO₂, ZrO₂, a low-k film or any III–V compound but AlN. For bonds of Ge, ωB97M-V rightly makes SiGe slower than Si in TMAH, but with a barrier 40 kJ/mol (46%) too high. That of Ge in H₂O₂ is 57 (83%) too high, which wrongly makes it slower than Si there, though it really etches far faster. In our own tests, three new searches in place of the one, with an earlier and less thorough way of following them up, moved 102 barriers by 4 kJ/mol (6%) on average, 13 of them by over 10, and by at most 26. Converging and vibrating the structures again in a triple-zeta basis on every atom moved 21 smaller cases' barriers by 1.2 kJ/mol (1.4%) on average, and by at most 4. The forces leave out the grid's response. Adding it, on a finer grid, moved 34 structures' free energies by 0.3 kJ/mol on average (0.4% of a typical barrier), and by at most 3.", "separate_reactants": {"about": "The zero of every level is the cluster alone at 1 mol/L, and the etchant together with its waters at 1 mol/L, each in the continuum.", "cluster": {"centre": "Ge2", "centre's_charge": 1.05, "centre's_neighbours": [{"atoms": "Ge2–Ge4", "group": "GeH₃, which leaves", "length_ang": 2.439, "bond_order": 0.94, "charge": 0.25}, {"atoms": "Ge2–O1", "group": "OH", "length_ang": 1.823, "bond_order": 0.74, "charge": -0.89, "hydrogen_bonds_accepted": 0, "angle_from_the_leaving_atom": 111}, {"atoms": "Ge2–O3", "group": "OH", "length_ang": 1.823, "bond_order": 0.74, "charge": -0.89, "hydrogen_bonds_accepted": 0, "angle_from_the_leaving_atom": 111}, {"atoms": "Ge2–H6", "group": "H", "length_ang": 1.534, "bond_order": 0.93, "charge": -0.1, "angle_from_the_leaving_atom": 121}], "highest_filled_eV": -9.793, "lowest_empty_eV": 1.009}, "etchant_with_its_waters": {"molecules": "HF + 3 H₂O", "highest_filled_eV": -11.694}}, "mechanism": "associative: the centre takes a new group, and the bond breaks afterwards", "lowest_path_found": [{"point": "the reactants' complex", "molecules": "Ge₂H₆O₂ + HF + 3 H₂O", "free_energy_at_25_C_kJ_per_mol": {"ωB97M-V": 19.0, "PBE0-D3(BJ)": 15.5, "r²SCAN-D4": 15.0, "LC-ωPBE-D3(BJ)": 19.3, "ωB97M-V in C-PCM": 17.6}, "energy_without_thermal_terms_by_ωB97M-V_kJ_per_mol": -36.9, "centre": "Ge2", "centre's_charge": 1.02, "centre's_neighbours": [{"atoms": "Ge2–Ge4", "group": "GeH₃, which leaves", "length_ang": 2.432, "bond_order": 0.96, "charge": 0.29}, {"atoms": "Ge2–O1", "group": "OH", "length_ang": 1.818, "bond_order": 0.76, "charge": -0.86, "hydrogen_bonds_accepted": 1, "angle_from_the_leaving_atom": 107}, {"atoms": "Ge2–O3", "group": "OH", "length_ang": 1.848, "bond_order": 0.69, "charge": -0.8, "hydrogen_bonds_accepted": 1, "angle_from_the_leaving_atom": 110}, {"atoms": "Ge2–H10", "group": "H", "length_ang": 1.536, "bond_order": 0.92, "charge": -0.09, "angle_from_the_leaving_atom": 123}]}, {"point": "saddle 1", "what": "Between the two ends of its descents, Ge2–F5 forms, H19 moves from O8 to O7 and H21 moves from F5 to O8.", "unstable_mode_per_cm": "670i", "that_mode_mostly_changes": ["O7–H19", "O8–H19"], "free_energy_at_25_C_kJ_per_mol": {"ωB97M-V": 54.4, "PBE0-D3(BJ)": 52.0, "r²SCAN-D4": 43.7, "LC-ωPBE-D3(BJ)": 54.2, "ωB97M-V in C-PCM": 56.7}, "energy_without_thermal_terms_by_ωB97M-V_kJ_per_mol": 5.3, "note": "By ωB97M-V, with the thermal terms, it lies under a neighbouring minimum, and so is no barrier from that side.", "centre": "Ge2", "centre's_charge": 1.06, "centre's_neighbours": [{"atoms": "Ge2–Ge4", "group": "GeH₃, which leaves", "length_ang": 2.431, "bond_order": 0.94, "charge": 0.25}, {"atoms": "Ge2–O1", "group": "OH", "length_ang": 1.852, "bond_order": 0.67, "charge": -0.84, "hydrogen_bonds_accepted": 1, "angle_from_the_leaving_atom": 115}, {"atoms": "Ge2–O3", "group": "OH", "length_ang": 1.875, "bond_order": 0.65, "charge": -0.93, "hydrogen_bonds_accepted": 0, "angle_from_the_leaving_atom": 104}, {"atoms": "Ge2–F5", "group": "F", "length_ang": 2.284, "bond_order": 0.2, "charge": -0.67, "hydrogen_bonds_accepted": 1, "angle_from_the_leaving_atom": 81}, {"atoms": "Ge2–H10", "group": "H", "length_ang": 1.533, "bond_order": 0.91, "charge": -0.11, "angle_from_the_leaving_atom": 127}], "other_changing_bonds": [{"atoms": "F5–H21", "length_ang": 1.364, "bond_order": 0.24}, {"atoms": "O7–H19", "length_ang": 1.224, "bond_order": 0.41}, {"atoms": "O8–H19", "length_ang": 1.195, "bond_order": 0.43}, {"atoms": "O8–H21", "length_ang": 1.059, "bond_order": 0.6}]}, {"point": "intermediate 1", "what": "an adduct", "molecules": "Ge₂H₆O₂F⁻ + H₃O⁺ + 2 H₂O", "free_energy_at_25_C_kJ_per_mol": {"ωB97M-V": 59.6, "PBE0-D3(BJ)": 57.5, "r²SCAN-D4": 50.4, "LC-ωPBE-D3(BJ)": 60.8, "ωB97M-V in C-PCM": 58.8}, "energy_without_thermal_terms_by_ωB97M-V_kJ_per_mol": -1.1, "centre": "Ge2", "centre's_charge": 1.08, "centre's_neighbours": [{"atoms": "Ge2–Ge4", "group": "GeH₃, which leaves", "length_ang": 2.434, "bond_order": 0.93, "charge": 0.24}, {"atoms": "Ge2–O1", "group": "OH", "length_ang": 1.87, "bond_order": 0.63, "charge": -0.82, "hydrogen_bonds_accepted": 1, "angle_from_the_leaving_atom": 117}, {"atoms": "Ge2–O3", "group": "OH", "length_ang": 1.947, "bond_order": 0.54, "charge": -0.89, "hydrogen_bonds_accepted": 1, "angle_from_the_leaving_atom": 94}, {"atoms": "Ge2–F5", "group": "F", "length_ang": 1.994, "bond_order": 0.37, "charge": -0.72, "hydrogen_bonds_accepted": 0, "angle_from_the_leaving_atom": 89}, {"atoms": "Ge2–H10", "group": "H", "length_ang": 1.54, "bond_order": 0.9, "charge": -0.13, "angle_from_the_leaving_atom": 129}]}, {"point": "saddle 2", "what": "Between the two ends of its descents, Ge2–Ge4 breaks.", "unstable_mode_per_cm": "48i", "that_mode_mostly_changes": ["Ge2–Ge4"], "free_energy_at_25_C_kJ_per_mol": {"ωB97M-V": 141.5, "PBE0-D3(BJ)": 139.6, "r²SCAN-D4": 133.4, "LC-ωPBE-D3(BJ)": 159.9, "ωB97M-V in C-PCM": 147.7}, "energy_without_thermal_terms_by_ωB97M-V_kJ_per_mol": 82.9, "centre": "Ge2", "centre's_charge": 1.54, "centre's_neighbours": [{"atoms": "Ge2–Ge4", "group": "GeH₃, which leaves", "length_ang": 3.572, "bond_order": 0.08, "charge": -0.37}, {"atoms": "Ge2–O1", "group": "OH", "length_ang": 1.8, "bond_order": 0.73, "charge": -0.81, "hydrogen_bonds_accepted": 1, "angle_from_the_leaving_atom": 73}, {"atoms": "Ge2–O3", "group": "OH", "length_ang": 1.789, "bond_order": 0.75, "charge": -0.83, "hydrogen_bonds_accepted": 1, "angle_from_the_leaving_atom": 70}, {"atoms": "Ge2–F5", "group": "F", "length_ang": 1.77, "bond_order": 0.63, "charge": -0.58, "hydrogen_bonds_accepted": 0, "angle_from_the_leaving_atom": 162}, {"atoms": "Ge2–H10", "group": "H", "length_ang": 1.518, "bond_order": 0.89, "charge": -0.07, "angle_from_the_leaving_atom": 89}]}, {"point": "intermediate 2", "what": "an intermediate with the bond broken and a new group on the centre", "molecules": "GeH₃O₂F + GeH₃⁻ + H₃O⁺ + 2 H₂O", "free_energy_at_25_C_kJ_per_mol": {"ωB97M-V": 134.0, "PBE0-D3(BJ)": 130.2, "r²SCAN-D4": 123.5, "LC-ωPBE-D3(BJ)": 149.4, "ωB97M-V in C-PCM": 141.9}, "energy_without_thermal_terms_by_ωB97M-V_kJ_per_mol": 75.3, "centre": "Ge2", "centre's_charge": 1.57, "centre's_neighbours": [{"atoms": "Ge2–Ge4", "group": "GeH₃, which leaves", "length_ang": 4.257, "bond_order": 0, "charge": -0.32}, {"atoms": "Ge2–O1", "group": "OH", "length_ang": 1.78, "bond_order": 0.78, "charge": -0.83, "hydrogen_bonds_accepted": 1, "angle_from_the_leaving_atom": 57}, {"atoms": "Ge2–O3", "group": "OH", "length_ang": 1.781, "bond_order": 0.78, "charge": -0.83, "hydrogen_bonds_accepted": 1, "angle_from_the_leaving_atom": 57}, {"atoms": "Ge2–F5", "group": "F", "length_ang": 1.778, "bond_order": 0.61, "charge": -0.59, "hydrogen_bonds_accepted": 0, "angle_from_the_leaving_atom": 102}, {"atoms": "Ge2–H10", "group": "H", "length_ang": 1.513, "bond_order": 0.91, "charge": -0.06, "angle_from_the_leaving_atom": 148}]}, {"point": "saddle 3", "what": "Between the two ends of its descents, H20 moves from O8 to Ge4.", "unstable_mode_per_cm": "905i", "that_mode_mostly_changes": ["O8–H20", "Ge4–H20"], "free_energy_at_25_C_kJ_per_mol": {"ωB97M-V": 128.0, "PBE0-D3(BJ)": 123.6, "r²SCAN-D4": 114.4, "LC-ωPBE-D3(BJ)": 138.6, "ωB97M-V in C-PCM": 132.5}, "energy_without_thermal_terms_by_ωB97M-V_kJ_per_mol": 80.2, "note": "By ωB97M-V, with the thermal terms, it lies under a neighbouring minimum, and so is no barrier from that side.", "centre": "Ge2", "centre's_charge": 1.57, "centre's_neighbours": [{"atoms": "Ge2–Ge4", "group": "GeH₃, which leaves", "length_ang": 4.235, "bond_order": 0, "charge": -0.15}, {"atoms": "Ge2–O1", "group": "OH", "length_ang": 1.781, "bond_order": 0.78, "charge": -0.82, "hydrogen_bonds_accepted": 1, "angle_from_the_leaving_atom": 57}, {"atoms": "Ge2–O3", "group": "OH", "length_ang": 1.78, "bond_order": 0.79, "charge": -0.82, "hydrogen_bonds_accepted": 1, "angle_from_the_leaving_atom": 57}, {"atoms": "Ge2–F5", "group": "F", "length_ang": 1.777, "bond_order": 0.61, "charge": -0.59, "hydrogen_bonds_accepted": 0, "angle_from_the_leaving_atom": 104}, {"atoms": "Ge2–H10", "group": "H", "length_ang": 1.513, "bond_order": 0.91, "charge": -0.06, "angle_from_the_leaving_atom": 146}], "other_changing_bonds": [{"atoms": "Ge4–H20", "length_ang": 1.913, "bond_order": 0.48}, {"atoms": "O8–H20", "length_ang": 1.189, "bond_order": 0.44}]}, {"point": "the products' complex", "molecules": "GeH₃O₂F + GeH₄ + 3 H₂O", "free_energy_at_25_C_kJ_per_mol": {"ωB97M-V": -1.0, "PBE0-D3(BJ)": 12.8, "r²SCAN-D4": 1.1, "LC-ωPBE-D3(BJ)": 4.5, "ωB97M-V in C-PCM": -0.4}, "energy_without_thermal_terms_by_ωB97M-V_kJ_per_mol": -46.0, "centre": "Ge2", "centre's_charge": 1.54, "centre's_neighbours": [{"atoms": "Ge2–Ge4", "group": "GeH₄, which leaves", "length_ang": 4.578, "bond_order": 0, "charge": 0.38}, {"atoms": "Ge2–O1", "group": "OH", "length_ang": 1.768, "bond_order": 0.83, "charge": -0.89, "hydrogen_bonds_accepted": 0}, {"atoms": "Ge2–O3", "group": "OH", "length_ang": 1.764, "bond_order": 0.84, "charge": -0.89, "hydrogen_bonds_accepted": 0}, {"atoms": "Ge2–F5", "group": "F", "length_ang": 1.804, "bond_order": 0.56, "charge": -0.57, "hydrogen_bonds_accepted": 1}, {"atoms": "Ge2–H10", "group": "H", "length_ang": 1.516, "bond_order": 0.91, "charge": -0.07}]}], "barrier": {"at_25_C_kJ_per_mol": {"ωB97M-V": 141.5, "PBE0-D3(BJ)": 139.6, "r²SCAN-D4": 133.4, "LC-ωPBE-D3(BJ)": 159.9, "ωB97M-V in C-PCM": 147.7}, "range_over_the_methods_kJ_per_mol": 26.5, "that_range_as_percent_of_ωB97M-V's_barrier": 19, "by_ωB97M-V_it_runs": "from the separate reactants to saddle 2", "its_parts_by_ωB97M-V_kJ_per_mol": {"energy_in_a_vacuum": 79.3, "the_continuum": 3.6, "zero_point_energy": 5.9, "thermal_enthalpy": -2.2, "minus_T_times_entropy": 54.9}, "the_same_rise_by_the_structures'_B3LYP-D4_kJ_per_mol": 154.0}, "rates": [{"celsius": 25, "barrier_by_ωB97M-V_kJ_per_mol": 141.5, "log10_of_the_rate_per_second_with_1_mol_per_L_of_etchant": {"ωB97M-V": -12.0, "PBE0-D3(BJ)": -11.7, "r²SCAN-D4": -10.6, "LC-ωPBE-D3(BJ)": -15.2, "ωB97M-V in C-PCM": -13.1}, "log10_of_the_dilute_rate_constant_from_the_separate_reactants_by_ωB97M-V_L_per_mol_s": -12.0}, {"celsius": 80, "barrier_by_ωB97M-V_kJ_per_mol": 152.1, "log10_of_the_rate_per_second_with_1_mol_per_L_of_etchant": {"ωB97M-V": -9.6, "PBE0-D3(BJ)": -9.4, "r²SCAN-D4": -8.4, "LC-ωPBE-D3(BJ)": -12.4, "ωB97M-V in C-PCM": -10.6}}], "another_path": {"mechanism": "direct: no adduct of the new group was found to lie on the path", "points": ["the reactants' complex", {"point": "saddle 4", "what": "Between the two ends of its descents, Ge2–F5 forms and Ge2–Ge4 breaks.", "unstable_mode_per_cm": "63i", "that_mode_mostly_changes": ["Ge2–Ge4"], "free_energy_at_25_C_kJ_per_mol": {"ωB97M-V": 142.8, "PBE0-D3(BJ)": 143.0, "r²SCAN-D4": 135.0, "LC-ωPBE-D3(BJ)": 160.8, "ωB97M-V in C-PCM": 148.3}, "energy_without_thermal_terms_by_ωB97M-V_kJ_per_mol": 89.6, "centre": "Ge2", "centre's_charge": 1.52, "centre's_neighbours": [{"atoms": "Ge2–Ge4", "group": "GeH₃, which leaves", "length_ang": 3.482, "bond_order": 0.11, "charge": -0.39}, {"atoms": "Ge2–O1", "group": "OH", "length_ang": 1.786, "bond_order": 0.76, "charge": -0.83, "hydrogen_bonds_accepted": 1, "angle_from_the_leaving_atom": 85}, {"atoms": "Ge2–O3", "group": "OH", "length_ang": 1.79, "bond_order": 0.76, "charge": -0.82, "hydrogen_bonds_accepted": 1, "angle_from_the_leaving_atom": 70}, {"atoms": "Ge2–F5", "group": "F", "length_ang": 1.798, "bond_order": 0.58, "charge": -0.57, "hydrogen_bonds_accepted": 1, "angle_from_the_leaving_atom": 168}, {"atoms": "Ge2–H10", "group": "H", "length_ang": 1.516, "bond_order": 0.89, "charge": -0.06, "angle_from_the_leaving_atom": 80}]}, "intermediate 2", "saddle 3", "the products' complex"], "barrier_at_25_C_kJ_per_mol": {"ωB97M-V": 142.8, "PBE0-D3(BJ)": 143.0, "r²SCAN-D4": 135.0, "LC-ωPBE-D3(BJ)": 160.8, "ωB97M-V in C-PCM": 148.3}}, "other_minima": [{"point": "intermediate 3", "what": "an adduct", "molecules": "Ge₂H₇O₂F + 3 H₂O", "free_energy_at_25_C_kJ_per_mol": {"ωB97M-V": 13.3, "PBE0-D3(BJ)": 18.8, "r²SCAN-D4": 15.8, "LC-ωPBE-D3(BJ)": 18.2, "ωB97M-V in C-PCM": 9.3}, "energy_without_thermal_terms_by_ωB97M-V_kJ_per_mol": -45.5, "centre": "Ge2", "centre's_charge": 1.08, "centre's_neighbours": [{"atoms": "Ge2–Ge4", "group": "GeH₃, which leaves", "length_ang": 2.435, "bond_order": 0.94, "charge": 0.26}, {"atoms": "Ge2–O1", "group": "OH₂", "length_ang": 2.406, "bond_order": 0.21, "charge": -0.75, "hydrogen_bonds_accepted": 0, "angle_from_the_leaving_atom": 87}, {"atoms": "Ge2–O3", "group": "OH", "length_ang": 1.829, "bond_order": 0.71, "charge": -0.84, "hydrogen_bonds_accepted": 1, "angle_from_the_leaving_atom": 117}, {"atoms": "Ge2–F5", "group": "F", "length_ang": 1.851, "bond_order": 0.51, "charge": -0.65, "hydrogen_bonds_accepted": 0, "angle_from_the_leaving_atom": 98}, {"atoms": "Ge2–H10", "group": "H", "length_ang": 1.534, "bond_order": 0.9, "charge": -0.1, "angle_from_the_leaving_atom": 127}]}], "net_reaction": {"about": "That bond's reaction with the neutral reagent, between separate molecules in the continuum with no explicit water, each at 1 mol/L but for water, which is pure. Against eight measured equilibria, ωB97M-V's net reactions are 28 kJ/mol (109%) too favourable for the four in which HF replaces a borate's OH, and 6 (47%) off on average for the rest. Against the NBS tables (Wagman et al., J. Phys. Chem. Ref. Data 11, Suppl. 2, 1982), ωB97M-V in SMD hydrates a lone HF 14 kJ/mol (43%) too weakly, and a water 4 kJ/mol (16%) too strongly, which by itself makes the side with HF too high.", "smiles": "F + [OH][GeH]([OH])[GeH3] >> [GeH4] + [OH][GeH]([OH])[F]", "free_energy_at_25_C_kJ_per_mol": {"ωB97M-V": -50.1, "PBE0-D3(BJ)": -37.2, "r²SCAN-D4": -51.2, "LC-ωPBE-D3(BJ)": -47.0, "CCSD(T)": -43.2, "ωB97M-V in C-PCM": -51.4}, "energy_without_thermal_terms_by_ωB97M-V_kJ_per_mol": -40.7}, "other_saddles_or_held_points": {"about": "These are the structures' own B3LYP-D4 energies, with no thermal terms, above the reactants' complex. None is on the paths above.", "list": [{"between": ["an adduct", "a side reaction's product"], "is_a_saddle": true, "energy_kJ_per_mol": 37.6, "changing_bonds_ang": ["O–Ge 2.32", "Ge–O 1.99", "F–H 1.17", "O–H 1.18"]}, {"between": ["the reactants' complex", "an adduct"], "is_a_saddle": true, "energy_kJ_per_mol": 41.5, "changing_bonds_ang": ["Ge–O 3.06"]}, {"between": ["the reactants' complex", "intermediate 3"], "is_a_saddle": true, "energy_kJ_per_mol": 43.7, "changing_bonds_ang": ["Ge–F 2.75", "O–H 1.14", "F–H 1.32", "O–H 1.29", "O–H 1.08"]}, {"between": ["intermediate 3", "intermediate 2"], "is_a_saddle": true, "energy_kJ_per_mol": 148.0, "changing_bonds_ang": ["Ge–Ge 3.34"]}]}, "starts_in_the_search": 8893, "series": ["Ge–GeH₃, with H or OH on the centre, in which what changes is the number of OH groups on the centre", "GeH(OH)₂–GeH₃ with each etchant"], "structures_ang": {"the separate cluster": ["O -1.047 -1.792 -0.688", "Ge -0.960 -0.060 -0.128", "O -1.459 -0.061 1.626", "Ge 1.295 0.834 -0.391", "H -0.234 -2.281 -0.481", "H -2.161 0.590 -0.828", "H -0.713 -0.266 2.212", "H 1.329 2.286 0.114", "H 2.259 -0.032 0.440", "H 1.692 0.783 -1.876"], "the reactants' complex": ["O 0.063 -1.486 0.395", "Ge 1.210 -0.439 -0.549", "O 0.135 0.845 -1.329", "Ge 2.714 0.613 1.048", "F -1.675 0.035 -2.676", "O -0.841 2.356 0.659", "O -1.248 0.123 2.182", "O -1.838 -2.396 -1.376", "H -0.603 -1.904 -0.208", "H 1.711 -1.227 -1.769", "H -0.219 1.477 -0.639", "H 1.878 1.125 2.231", "H 3.737 -0.430 1.526", "H 3.428 1.779 0.348", "H -0.894 0.404 -2.099", "H -0.149 2.884 1.085", "H -1.016 1.606 1.285", "H -2.182 -0.135 2.221", "H -0.824 -0.527 1.566", "H -1.534 -3.107 -1.961", "H -1.854 -1.594 -1.940"], "saddle 1": ["O -1.263 -1.299 0.784", "Ge -0.533 -0.099 1.991", "O 0.297 -1.374 3.086", "Ge 1.325 1.207 1.122", "F -1.721 1.402 0.746", "O 1.917 -0.991 -2.083", "O -0.751 -0.935 -1.756", "O -1.538 1.344 -1.666", "H -1.075 -2.199 1.097", "H -1.567 0.353 3.027", "H 1.131 -1.685 2.702", "H 2.661 0.505 1.445", "H 1.323 2.597 1.789", "H 1.207 1.386 -0.400", "H 2.275 -0.168 -1.711", "H 0.236 -0.952 -1.900", "H 2.198 -0.985 -3.012", "H -0.903 -1.166 -0.785", "H -1.143 0.224 -1.795", "H -2.421 1.414 -2.064", "H -1.655 1.421 -0.617"], "intermediate 1": ["O -1.051 -1.390 -0.823", "Ge 0.814 -1.526 -0.832", "O 0.920 -0.026 -2.069", "Ge 2.020 -0.369 0.937", "F 0.513 -3.043 0.427", "O -1.888 0.850 -0.017", "O -1.333 1.052 2.523", "O -0.175 2.209 -1.296", "H -1.389 -2.108 -0.263", "H 1.347 -2.550 -1.852", "H 0.621 -0.281 -2.955", "H 1.247 -0.501 2.266", "H 2.216 1.128 0.627", "H 3.407 -1.014 1.139", "H -1.991 0.623 3.094", "H -1.246 1.497 -0.515", "H -1.583 -0.101 -0.328", "H -1.689 0.922 0.974", "H -0.505 0.569 2.690", "H 0.287 1.383 -1.663", "H -0.541 2.675 -2.063"], "saddle 2": ["O 1.441 -1.202 -0.275", "Ge 2.354 0.340 -0.110", "O 1.328 1.660 0.527", "Ge -0.356 0.954 -2.353", "F 3.276 -0.036 1.353", "O -2.608 -1.174 -0.195", "O -0.288 0.813 2.577", "O -0.591 -1.407 1.373", "H 0.993 -1.243 -1.146", "H 3.313 0.655 -1.244", "H 0.703 1.886 -0.205", "H -1.901 0.716 -1.974", "H -0.648 1.255 -3.892", "H -0.073 -0.616 -2.586", "H -1.420 -1.310 0.771", "H -2.375 -0.512 -0.882", "H -3.394 -0.814 0.247", "H -0.506 -0.537 1.929", "H 0.332 1.221 1.923", "H 0.212 0.747 3.406", "H 0.210 -1.398 0.755"], "intermediate 2": ["O 1.707 -0.792 0.773", "Ge 0.766 -0.266 2.190", "O -0.948 0.012 1.792", "Ge -1.043 -1.800 -1.345", "F 0.750 -1.680 3.268", "O -1.450 2.241 0.237", "O 2.118 1.215 -1.085", "O -0.323 1.289 -1.857", "H 1.236 -1.467 0.235", "H 1.395 0.916 2.895", "H -1.325 -0.694 1.222", "H 0.277 -2.503 -0.754", "H -1.659 -3.138 -1.942", "H -1.833 -1.883 0.052", "H 2.746 0.922 -1.764", "H -2.407 2.371 0.152", "H -1.338 1.488 0.867", "H 2.083 0.484 -0.421", "H -0.815 1.710 -1.052", "H -0.612 0.294 -1.858", "H 0.678 1.280 -1.605"], "saddle 3": ["O 0.002 -1.727 -1.038", "Ge -1.389 -0.822 -1.684", "O -1.926 0.480 -0.596", "Ge -0.209 -0.597 2.377", "F -2.722 -1.997 -1.673", "O 2.408 -0.336 -1.083", "O -0.242 2.693 -0.348", "O 1.673 1.317 0.841", "H -0.089 -1.952 -0.089", "H -1.145 -0.324 -3.091", "H 0.996 1.904 0.375", "H -0.320 -0.997 3.896", "H -0.215 -2.055 1.742", "H -1.740 -0.263 2.102", "H -1.978 0.206 0.343", "H 2.030 0.703 0.124", "H 3.138 -0.934 -0.859", "H -0.006 3.038 -1.223", "H 1.604 -0.905 -1.118", "H 1.007 0.607 1.523", "H -0.877 1.960 -0.520"], "the products' complex": ["O -0.992 2.250 -1.376", "Ge -1.985 1.135 -0.428", "O -1.519 1.036 1.271", "Ge -0.372 -2.799 1.269", "F -1.603 -0.492 -1.107", "O 1.135 1.378 1.639", "O 1.617 1.518 -1.054", "O 1.050 -1.012 -1.843", "H -1.718 -2.242 1.759", "H -3.471 1.357 -0.624", "H -0.542 1.163 1.425", "H 0.667 -1.669 1.205", "H -0.547 -3.419 -0.128", "H 0.116 -3.885 2.246", "H 1.550 0.585 -1.389", "H 1.431 1.484 0.703", "H 1.326 2.229 2.063", "H 1.409 -1.664 -1.221", "H 2.364 1.928 -1.516", "H 0.104 -0.948 -1.607", "H -0.020 2.069 -1.287"], "saddle 4": ["O 0.593 -0.939 -1.187", "Ge 1.048 0.760 -0.875", "O -0.102 1.409 0.333", "Ge -1.988 1.511 -2.408", "F 2.470 0.580 0.210", "O -0.407 -0.287 2.297", "O -0.692 -2.320 0.792", "O 2.101 -0.304 2.840", "H 1.091 -1.352 -1.912", "H 1.543 1.592 -2.042", "H -0.916 1.609 -0.209", "H -3.094 0.381 -2.625", "H -2.932 2.734 -2.803", "H -1.327 1.357 -3.854", "H 2.422 -0.053 1.950", "H -0.389 0.440 1.590", "H 0.572 -0.346 2.607", "H -1.610 -2.508 0.540", "H -0.269 -1.929 -0.011", "H -0.586 -1.152 1.756", "H 2.474 -1.183 3.011"], "intermediate 3": ["O 2.043 0.187 1.086", "Ge 1.116 -1.655 -0.153", "O 1.159 -0.509 -1.576", "Ge -0.809 -1.492 1.330", "F 0.514 -3.043 -1.219", "O -1.345 0.245 -2.381", "O 0.594 2.423 0.731", "O -1.894 1.797 -0.199", "H 2.945 0.399 0.798", "H 2.501 -2.227 0.177", "H 1.576 0.333 -1.333", "H -0.758 -0.210 2.172", "H -2.077 -1.511 0.458", "H -0.802 -2.727 2.250", "H -1.894 -0.553 -2.415", "H -1.751 1.211 -0.986", "H -0.442 -0.077 -2.135", "H 1.521 1.032 0.982", "H 0.471 2.940 1.542", "H -2.344 1.235 0.449", "H -0.323 2.201 0.422"]}, "run_times": ["search by a learned potential (OrbMol-v2) plus a model of solvation, 2 runs (11 to 21 atoms): 238 to 1,074 s each on 16 vCPUs (AMD EPYC).", "convergence of saddles, with the descents to their ends, by B3LYP-D4 in C-PCM water, in PySCF, 10 runs (21 atoms): 56 to 897 s each on 8 vCPUs (AMD EPYC, Intel Xeon).", "relaxation of the lowest candidates by B3LYP-D4 in C-PCM water, in PySCF, 5 runs (21 atoms): 262 to 462 s each on 8 vCPUs (AMD EPYC, Intel Xeon).", "vibrations by B3LYP-D4 in C-PCM water, in PySCF, 9 runs (21 atoms): 397 to 495 s each on 16 vCPUs (AMD EPYC, Intel Xeon).", "search by a learned potential (OrbMol-v2) plus a model of solvation, 4 runs (2 to 10 atoms): 11 to 240 s each on 4 vCPUs (AMD EPYC).", "relaxation of the lowest candidates by B3LYP-D4 in C-PCM water, in PySCF, 5 runs (2 to 11 atoms): 12 to 159 s each on 4 vCPUs (AMD EPYC).", "vibrations by B3LYP-D4 in C-PCM water, in PySCF, 5 runs (2 to 11 atoms): 7 to 172 s each on 4 vCPUs (AMD EPYC).", "def2-TZVPD single points in PySCF, in four functionals in SMD water, and in ωB97M-V also in C-PCM and a vacuum, 14 runs (2 to 21 atoms): 11 to 815 s each on 4 vCPUs (AMD EPYC, Intel Xeon)."]}